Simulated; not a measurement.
{"formula": "Bi2GaTaO7", "space_group": "Imma", "property": "spin–orbit splittings at the band edges", "method": {"name": "r²SCAN with spin–orbit coupling", "program": "dft", "known_error": "In our tests on 11 semiconductors with no atom heavier than tellurium, r²SCAN's split-off energies were typically 5% under the measured ones (in Carrier and Wei, arXiv:cond-mat/0403409), while its gaps are usually too narrow, and its spin splittings have had only one test against measurement (Sakano et al., arXiv:1205.3005)."}, "notes": ["The bands, and so the gap, were made self-consistent with spin–orbit coupling, with no atom moved.", "The crystal has an inversion, which with time reversal keeps every level twofold, so no band's spins are split.", "Coordinates of k are in the reciprocal axes of the conventional cell.", "The remaining notes are on the crystal's structure and ground state.", "With spin–orbit coupling a gap in r²SCAN is usually too narrow, so it needn't be nearer the real one than the gap without."], "values": {"r²SCAN_gap_without_the_coupling_eV": 2.39, "r²SCAN_gap_with_the_coupling_eV": 1.96, "valence_top_at": "near k = (0.49, 0.01, 0.5)", "conduction_bottom_at": "zone-boundary point k = (0, 0, 1)", "valence_spin_splitting_meV": 0, "valence_spin_splitting_coefficient_α_eV_Å": 0, "conduction_spin_splitting_meV": 0, "conduction_spin_splitting_coefficient_α_eV_Å": 0}, "structure": {"cell": {"a": 7.33, "b": 7.409, "c": 10.426}, "sites": [["Bi", "4a", 0, 0, 0], ["Bi", "4c", 0.25, 0.25, 0.25], ["Ga", "4d", 0.25, 0.25, 0.75], ["Ta", "4b", 0, 0, 0.5], ["O", "4e", 0, 0.25, 0.1273], ["O", "4e", 0, 0.25, 0.428], ["O", "4e", 0, 0.25, 0.8285], ["O", "16j", 0.197, 0.047, 0.6254]], "relaxed_in": "r²SCAN", "starting_structure": "a calculated one from the Materials Project"}, "ground_state": {"method": "r²SCAN", "program": "dft", "energy_above_hull_meV_per_atom": 91, "magnetic_order": "none"}, "notes_on_the_results": {"notes": ["Without the coupling, neither edge is a threefold level that lies clear of the other bands, so no split-off energy is given.", "The remaining notes are on the crystal's structure and ground state.", "Without spin–orbit coupling, a wide gap in r²SCAN of an oxide of Bi is typically within about 10% of the measured edge of absorption."]}, "run_times": {"this_property": ["r²SCAN+SOC single point with band energies (22 atoms, 45 k-points, with a search for the band edges over many further k-points): 28 s on 16 vCPUs (AMD EPYC)."]}}